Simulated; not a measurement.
{"reaction": "[Sn(OH)₄(H₂O)₂] + C₃H₄O₄ ⇌ [Sn(C₃H₂O₄)(OH)₂(H₂O)₂] + 2 H₂O", "what": "Exchange of hydroxide, oxide or water for C₃H₄O₄, to give Sn(IV) with 1 × malonate, at a net charge of 0", "ligand": {"name": "malonate", "as_a_neutral_molecule": "C₃H₄O₄", "SMILES_without_its_movable_protons,_and_with_its_donors_numbered": "[O-:1]C(=[O:2])CC([O-:3])=[O:4]"}, "about": "An equilibrium in water at 25 °C and infinite dilution, of the sort that decides what wet etches, cleans and polishes dissolve and keep in solution. A complex here has one central atom, and is given in its lowest form found, with whatever number of bound waters that has. Ions and ligands are crossed to fill series, so many of these species would really precipitate, polymerise or react further, or form too slowly to be seen, and none of that is considered.", "series": ["Exchange of hydroxide, oxide or water for C₃H₄O₄, to give M(IV) with 1 × malonate, at a net charge of 0", "Exchange of hydroxide, oxide or water for L, with a charge of 0, to give Sn(IV) with 1 × L, at a net charge of 0", "Exchange of hydroxide, oxide or water for C₃H₄O₄, to give Sn(IV) with n × malonate, at a net charge of 0", "Exchange of hydroxide, oxide or water for C₃H₄O₄, to give Sn(IV) with 1 × malonate, at a net charge of q"], "method": {"solvent": "There are two models of the water, both inside a continuum. The fuller one gives each solute 12 explicit outer waters, beyond any that are bound to its centre. The other has no outer waters. The continuum has no hydrogen bonds, and hydrates small or highly charged ions too weakly, so without outer waters a reaction that neutralises charge is often too favourable by many powers of ten.", "structures": "The learned potential OrbMol-v2, with a cheap continuum and corrections from DFT, searched the number of bound waters, the donors, the protons' places, the shape and the conformation. The lowest forms were then relaxed in B3LYP-D4 by PySCF, in C-PCM water with SMD's radii, with def2-SVP on H to F, def2-TZVP on heavier atoms (less the main groups' f functions), and diffuse functions on N, chalcogens and halogens. They were ranked by their free energy in ωB97M-V, the main method, less 8 kJ/mol for each bound water, which is our estimate of its gain from outer waters. The lowest was given outer waters, as were any close second and any likely form with one or two more bound waters, which may last only among outer ones. The lowest of those was then taken, by that method and the potential's vibrations, or by DFT's own where those were in doubt. It's used in every method. The model with no outer waters uses the form from which that cluster was begun, which needn't be its own lowest. Except under its clusters, a species is described below as it is with no outer waters.", "outer_waters": "The learned potential searched about 250 arrangements of the outer waters on that form, and B3LYP-D4 relaxed the whole of the likeliest cluster in which the solute keeps its protons and ligands. Its vibrations are from one-sided differences of DFT's forces, less the potential's estimate of their anharmonic error. A solute X has the chemical potential of X(H₂O)₁₂, less that of (H₂O)₁₂ at a twelfth of the liquid's concentration. One minimum so stands for the liquid's many arrangements. Bound waters may come off as it relaxes, which leaves more than 12 outer ones, and those further ones are subtracted at water's own chemical potential. The solute's conformation isn't searched again among the waters, so it may keep an inner hydrogen bond that they would really open. A free ligand, or an ion with only water's ligands, usually has the mean of two or three independent searches. Any CCSD(T) value with outer waters is ωB97M-V's, plus what CCSD(T) changes in the reaction without them, in which each proton is for this counted as H₃O⁺ less H₂O. There is none if a species has another form among the waters.", "free_energies": "All methods share the terms for nuclear motion: a rigid rotor with B3LYP-D4's unscaled harmonic vibrations, from differences of its forces, with Grimme's free-rotor entropy for modes under about 100 cm⁻¹. Small imaginary wavenumbers, which waters' nearly free turns often give, count as real. The terms include the spin's multiplicity and the symmetry number, which for a complex and its clusters is that of its donors on the nearest ideal polyhedron, halved if it's chiral and its ligand isn't. A linear complex has the whole molecule's, if that is larger. Other forms, conformers and orbital degeneracy aren't counted. Solutes are at 1 mol/L, and water is the pure liquid.", "open_forms": "Where one of the free ligand's lowest forms was closed by a hydrogen bond from an acidic OH, its open conformers were searched too, and the lowest was also given outer waters, unless it lay far higher.", "energies": "Final energies are single points by PySCF, in the def2-TZVPD basis with density fitting, in SMD's continuum of water at 25 °C, with SMD18's radii for Br and I and at least 2 Å for each metal. Elements past Kr have def2's scalar-relativistic core potentials, and there is no other relativity, no spin–orbit coupling and no counterpoise correction. The second continuum is C-PCM, with 1.2 times the van der Waals radii (1.32 Å for H, and at least 2.4 Å for metals) and no surface tensions. The values in a vacuum are on the same structures. There most ions with two or more negative charges don't bind their last electrons, which only the basis holds in. CCSD(T) is a composite estimate of its basis limit in a vacuum, with ωB97M-V's solvation energy added: Hartree–Fock in quadruple zeta, MP2's correlation extrapolated from triple and quadruple zeta (both by PySCF), and Psi4's DLPNO-CCSD(T) less its local MP2 in triple zeta, with its normal cut-offs, but for a tight one on pairs and looser ones on triples. The bases are jun-cc-pV(n+d)Z for H, B to F and Al to Cl, cc-pwCVnZ for the d block, and aug-cc-pwCVnZ less its highest diffuse shell for the heavier p block, with core potentials from Cu on. The d block's outer cores and the heavier p block's d shells are correlated, and other cores are frozen. On 14 small reactions of ours, the local approximation was 0.014 eV (0.6% of their mean size) from canonical CCSD(T) on average, and at most 0.04 eV (3%), and bound every complex a little too weakly.", "water": "With outer waters, a water molecule's chemical potential is the step from (H₂O)₁₂ to (H₂O)₁₃, by the means of about 16 searches of each. Without them, it's that of one molecule in the continuum, at 55.34 mol/L.", "properties": "Charges, spins and Wiberg's bond orders are of ωB97M-V's orbitals in SMD, in intrinsic atomic orbitals that are built on the free atoms' Hartree–Fock orbitals. The frontier levels are that calculation's too, where the lowest empty one is often a diffuse state, and the dipole is about the centre of mass.", "tests": "Of 464 species that were searched again with twice the starts, 13 came out over 14 kJ/mol lower with outer waters, which is 2.5 powers of ten in a constant, and 13 as much higher. The largest fall was 25 kJ/mol. Of 925 searches of outer waters on ions that had several, 1 ended over 25 kJ/mol above their middle one, or the lower of two. Such a stray is left out, but wouldn't be noticed in a complex with a ligand, which nearly always has only one. In 189 reactions with no outer waters, ωB97M-V/def2-QZVPPD was 2.9 kJ/mol from the main method on average (4.2% of their free energies' mean size). In 189 reactions with no outer waters, ωB97M-V by Psi4 was 0.9 kJ/mol from the main method on average (1.3% of their free energies' mean size).", "runs": "The runs below include those on rival forms, whose warnings needn't apply to the forms that are used."}, "results": [{"model": "with 12 outer waters", "equation": "[Sn(OH)₄(H₂O)₂] + C₃H₄O₄ ⇌ [Sn(C₃H₂O₄)(OH)₂(H₂O)₂] + 2 H₂O", "known_error": "We found too few measured constants of this sort to check it. As a rough guide, this is the check of our binding constants. Against 553 binding constants that were measured, or follow from measured constants, ωB97M-V's values with 12 outer waters were 2.5 powers of ten off on average (50% of their mean size), with a mean error of +1.8.", "scatter": "Independent searches of one solute's outer waters scatter by about 6 kJ/mol, which here is a standard deviation of about 1.3 in the value.", "log₁₀ K of exchange": {"ωB97M-V": 6.3, "PBE0-D3(BJ)": 6.8, "r²SCAN-D4": 5.6, "CCSD(T)": 6.8}, "agreement": "The 4 methods agree in sign, and span 1.2, or 19% of ωB97M-V's value. They share the structures and the model of the water, whose errors aren't in that spread."}, {"model": "with no outer waters", "equation": "[Sn(OH)₄(H₂O)₂] + C₃H₄O₄ ⇌ [Sn(C₃H₂O₄)(OH)₂(H₂O)₂] + 2 H₂O", "known_error": "We found too few measured constants of this sort to check it. As a rough guide, this is the check of our binding constants. Against 553 binding constants that were measured, or follow from measured constants, ωB97M-V's values with no outer waters were 9.3 powers of ten off on average (185% of their mean size), with a mean error of +9.3.", "log₁₀ K of exchange": {"ωB97M-V": 5.8, "PBE0-D3(BJ)": 6.5, "r²SCAN-D4": 6.0, "LC-ωPBE-D3(BJ)": 6.8, "CCSD(T)": 6.3}, "agreement": "The 5 methods agree in sign, and span 1.0, or 17% of ωB97M-V's value. They share the structures and the model of the water, whose errors aren't in that spread.", "in_another_continuum": {"ωB97M-V in C-PCM": 4.8}}], "free_energy's_parts_kJ_per_mol": {"ωB97M-V energy in a vacuum": 54.0, "ωB97M-V SMD solvation": -82.4, "B3LYP-D4 nuclear motion, with spin and symmetry": -4.5, "total with no outer waters": -32.9, "ωB97M-V change to the model with outer waters": -2.8, "total with 12 outer waters": -35.8}, "species": [{"species": "[Sn(OH)₄(H₂O)₂]", "spin": "singlet", "coordination_number": 6, "shape": "distorted octahedral", "opposite_each_other": ["H₂O and OH", "H₂O and OH", "OH and OH"], "bonds_to_the_centre": [{"donor": "OH", "B3LYP-D4_lengths_Å": [2.021, 2.025, 2.031, 2.033], "ωB97M-V_bond_orders": [0.61, 0.6, 0.59, 0.59]}, {"donor": "H₂O", "B3LYP-D4_lengths_Å": [2.294, 2.31], "ωB97M-V_bond_orders": [0.26, 0.26]}], "ωB97M-V_charges_e": {"Sn": 1.96, "OH, on average": -0.58, "H₂O, on average": 0.17}, "most_positive_proton": {"on": "O", "ωB97M-V_charge_e": 0.441, "B3LYP-D4_bond_length_Å": 0.973}, "ωB97M-V_levels_eV": {"highest filled": -10.799, "lowest empty": 0.226}, "ωB97M-V_dipole_D": 6.47, "ωB97M-V_SMD_solvation_energy_kJ_per_mol": -150.7, "CCSD_T1_diagnostic": 0.0139, "B3LYP-D4_zero_point_energy_kJ_per_mol": 263.0, "symmetry_number": 2, "searched": {"relaxations by the learned potential": 264, "constitutions ranked by DFT": 7, "forms that DFT began to relax": 6}, "other_forms": [{"form": "[Sn(OH)₄(H₂O)]", "spin": "singlet", "shape": "trigonal bipyramidal", "donors": {"OH": 4, "H₂O": 1}, "free_energy_above_it_with_no_outer_waters_kJ_per_mol": {"ωB97M-V": 6.1, "PBE0-D3(BJ)": 0.9, "r²SCAN-D4": 8.9, "LC-ωPBE-D3(BJ)": 1.5}}, {"form": "[Sn(OH)₄]", "spin": "singlet", "shape": "tetrahedral", "donors": {"OH": 4}, "free_energy_above_it_with_no_outer_waters_kJ_per_mol": {"ωB97M-V": 16.1, "PBE0-D3(BJ)": 5.6, "r²SCAN-D4": 22.8, "LC-ωPBE-D3(BJ)": 7.2}}], "its_clusters_with_outer_waters": [{"hydrogen_bonds_given_to_the_outer_waters": 7, "hydrogen_bonds_taken_from_them": 8, "ωB97M-V_charge_on_them_e": -0.06, "B3LYP-D4_bonds_to_the_centre_Å": {"OH": [2.044, 2.057, 2.064, 2.069], "H₂O": [2.174, 2.203]}, "ωB97M-V_chemical_potential_less_that_with_no_outer_waters_kJ_per_mol": -13.4}, {"hydrogen_bonds_given_to_the_outer_waters": 8, "hydrogen_bonds_taken_from_them": 7, "ωB97M-V_charge_on_them_e": -0.03, "B3LYP-D4_bonds_to_the_centre_Å": {"OH": [2.028, 2.057, 2.068, 2.069], "H₂O": [2.182, 2.188]}, "ωB97M-V_chemical_potential_less_that_with_no_outer_waters_kJ_per_mol": -26.0}, {"hydrogen_bonds_given_to_the_outer_waters": 7, "hydrogen_bonds_taken_from_them": 8, "ωB97M-V_charge_on_them_e": -0.12, "B3LYP-D4_bonds_to_the_centre_Å": {"OH": [2.037, 2.054, 2.064, 2.07], "H₂O": [2.174, 2.179]}, "ωB97M-V_chemical_potential_less_that_with_no_outer_waters_kJ_per_mol": -25.1}]}, {"species": "C₃H₄O₄", "spin": "singlet", "the_ligands'_movable_protons_are_on": {"carboxyl O": 2}, "most_positive_proton": {"on": "O", "ωB97M-V_charge_e": 0.434, "B3LYP-D4_bond_length_Å": 0.977}, "ωB97M-V_most_negative_donor's_charge_e": -0.59, "ωB97M-V_levels_eV": {"highest filled": -10.992, "lowest empty": 0.852}, "ωB97M-V_dipole_D": 4.01, "ωB97M-V_SMD_solvation_energy_kJ_per_mol": -56.5, "CCSD_T1_diagnostic": 0.0157, "B3LYP-D4_zero_point_energy_kJ_per_mol": 200.4, "symmetry_number": 1, "searched": {"relaxations by the learned potential": 352, "constitutions ranked by DFT": 2, "forms that DFT began to relax": 8}, "other_forms": [{"form": "C₃H₄O₄", "spin": "singlet", "the_ligands'_movable_protons_are_on": {"carboxyl O": 2}, "conformation": "closed by a hydrogen bond from an acidic OH to another of its oxygens", "free_energy_above_it_with_no_outer_waters_kJ_per_mol": {"ωB97M-V": -3.6, "PBE0-D3(BJ)": -7.9, "r²SCAN-D4": -8.0, "LC-ωPBE-D3(BJ)": -5.3}}], "forms_compared_with_outer_waters": {"about": "Each is from its own search, and as DFT left it. Their free energies are by ωB97M-V and the learned potential's vibrations, and are unsure by about 10 kJ/mol. ", "forms": [{"form": "C₃H₄O₄", "spin": "singlet", "the_ligands'_movable_protons_are_on": {"carboxyl O": 2}, "free_energy_kJ_per_mol": 0}, {"form": "C₃H₄O₄", "spin": "singlet", "the_ligands'_movable_protons_are_on": {"carboxyl O": 2}, "conformation": "closed by a hydrogen bond from an acidic OH to another of its oxygens", "free_energy_kJ_per_mol": 7}]}, "its_clusters_with_outer_waters": [{"hydrogen_bonds_given_to_the_outer_waters": 2, "hydrogen_bonds_taken_from_them": 4, "ωB97M-V_charge_on_them_e": 0.11, "ωB97M-V_chemical_potential_less_that_with_no_outer_waters_kJ_per_mol": 4.6}, {"hydrogen_bonds_given_to_the_outer_waters": 2, "hydrogen_bonds_taken_from_them": 5, "ωB97M-V_charge_on_them_e": 0.05, "ωB97M-V_chemical_potential_less_that_with_no_outer_waters_kJ_per_mol": -3.6}, {"hydrogen_bonds_given_to_the_outer_waters": 2, "hydrogen_bonds_taken_from_them": 3, "ωB97M-V_charge_on_them_e": 0.13, "ωB97M-V_chemical_potential_less_that_with_no_outer_waters_kJ_per_mol": 4.9}]}, {"species": "[Sn(C₃H₂O₄)(OH)₂(H₂O)₂]", "spin": "singlet", "coordination_number": 6, "shape": "octahedral", "opposite_each_other": ["H₂O and OH", "H₂O and carboxyl O of C₃H₂O₄", "OH and carboxyl O of C₃H₂O₄"], "bonds_to_the_centre": [{"donor": "carboxyl O of C₃H₂O₄", "B3LYP-D4_lengths_Å": [2.075, 2.081], "ωB97M-V_bond_orders": [0.46, 0.46]}, {"donor": "OH", "B3LYP-D4_lengths_Å": [1.996, 2.005], "ωB97M-V_bond_orders": [0.66, 0.64]}, {"donor": "H₂O", "B3LYP-D4_lengths_Å": [2.221, 2.234], "ωB97M-V_bond_orders": [0.31, 0.31]}], "ωB97M-V_charges_e": {"Sn": 1.99, "C₃H₂O₄": -1.32, "OH, on average": -0.54, "H₂O, on average": 0.21}, "most_positive_proton": {"on": "O", "ωB97M-V_charge_e": 0.452, "B3LYP-D4_bond_length_Å": 0.975}, "ωB97M-V_levels_eV": {"highest filled": -10.279, "lowest empty": 0.169}, "ωB97M-V_dipole_D": 18.04, "ωB97M-V_SMD_solvation_energy_kJ_per_mol": -228.0, "CCSD_T1_diagnostic": 0.0158, "B3LYP-D4_zero_point_energy_kJ_per_mol": 342.7, "symmetry_number": 0.5, "searched": {"relaxations by the learned potential": 220, "constitutions ranked by DFT": 23, "forms that DFT began to relax": 9}, "other_forms": [{"form": "[Sn(C₃H₃O₄)(OH)₃(H₂O)₂]", "spin": "singlet", "shape": "octahedral", "donors": {"carboxyl O of C₃H₃O₄": 1, "H₂O": 2, "OH": 3}, "the_ligands'_movable_protons_are_on": {"carboxyl O": 1}, "free_energy_above_it_with_no_outer_waters_kJ_per_mol": {"ωB97M-V": 13.6, "PBE0-D3(BJ)": 13.0, "r²SCAN-D4": 10.2, "LC-ωPBE-D3(BJ)": 18.2}}], "B3LYP-D4_harmonic_wavenumbers_cm⁻¹": "33 55 65 96 102 125 132 136 145 160 168 185 193 208 228 243 285 311 348 358 425 454 485 521 563 569 583 646 705 726 733 819 861 910 943 973 978 1166 1288 1304 1366 1400 1572 1583 1666 1697 3050 3172 3704 3719 3774 3778 3784 3793", "B3LYP-D4_atoms_Å": "Sn 0.000 0.000 0.000; O 0.730 -1.815 0.710; C 0.658 -2.970 0.098; O 1.156 -3.978 0.590; C -0.098 -3.052 -1.222; C 0.227 -2.002 -2.278; O 0.226 -0.742 -1.924; O 0.444 -2.336 -3.439; H 0.043 -4.048 -1.652; H -1.169 -2.931 -0.979; O -0.048 1.936 -0.486; O 2.196 0.405 -0.062; O -1.942 -0.469 0.172; O 0.136 0.546 2.148; H -0.968 2.229 -0.587; H 2.478 1.303 0.187; H 2.748 -0.213 0.448; H -2.351 0.002 0.915; H 0.557 1.404 2.338; H 0.560 -0.106 2.736", "forms_compared_with_outer_waters": {"about": "Each is from its own search, and as DFT left it. Their free energies are by ωB97M-V and the learned potential's vibrations, and are unsure by about 10 kJ/mol. ", "forms": [{"form": "[Sn(C₃H₂O₄)(OH)₂(H₂O)₂]", "spin": "singlet", "shape": "octahedral", "donors": {"carboxyl O of C₃H₂O₄": 2, "OH": 2, "H₂O": 2}, "free_energy_kJ_per_mol": 0}, {"form": "[Sn(C₃H₃O₄)(OH)₃(H₂O)₂]", "spin": "singlet", "shape": "octahedral", "donors": {"carboxyl O of C₃H₃O₄": 1, "H₂O": 2, "OH": 3}, "the_ligands'_movable_protons_are_on": {"carboxyl O": 1}, "free_energy_kJ_per_mol": 12}]}, "its_clusters_with_outer_waters": [{"hydrogen_bonds_given_to_the_outer_waters": 5, "hydrogen_bonds_taken_from_them": 4, "ωB97M-V_charge_on_them_e": 0.2, "B3LYP-D4_bonds_to_the_centre_Å": {"carboxyl O of C₃H₂O₄": [2.096, 2.098], "OH": [2.003, 2.032], "H₂O": [2.13, 2.144]}, "ωB97M-V_chemical_potential_less_that_with_no_outer_waters_kJ_per_mol": -40.5}], "the_first_cluster's_B3LYP-D4_atoms_Å": "Sn 0.000 0.000 0.000; O 0.409 -1.937 0.694; C 0.447 -3.026 -0.007; O 0.899 -4.074 0.472; C -0.112 -3.015 -1.419; C 0.416 -1.929 -2.354; O 0.484 -0.705 -1.913; O 0.733 -2.217 -3.507; H 0.048 -3.994 -1.881; H -1.200 -2.846 -1.329; O 0.073 1.916 -0.580; O 2.102 0.234 0.350; O -1.971 -0.355 -0.340; O -0.289 0.406 2.071; H -0.799 2.297 -0.847; H 2.498 1.160 0.283; H 2.465 -0.205 1.186; H -2.514 -0.085 0.419; H -0.618 1.323 2.320; H -0.831 -0.284 2.589; O 3.075 -0.896 2.504; H 2.766 -1.830 2.616; H 2.758 -0.429 3.292; O -3.408 2.965 1.137; H -3.968 3.701 1.425; H -2.637 2.970 1.753; O 1.790 3.177 -2.256; H 1.172 2.582 -1.762; H 1.362 4.046 -2.133; O -1.115 2.846 2.661; H -0.429 3.395 2.192; H -1.084 3.100 3.596; O -2.888 0.887 -2.565; H -2.593 0.380 -1.763; H -3.825 0.667 -2.676; O -1.613 -1.405 3.348; H -0.964 -1.962 3.857; H -2.225 -1.047 4.010; O 0.193 -2.944 4.645; H 0.614 -2.471 5.379; H 0.929 -3.152 4.018; O 0.769 3.890 1.074; H 0.528 4.632 0.485; H 0.551 3.102 0.503; O -0.154 5.172 -1.326; H -0.915 4.555 -1.406; H -0.484 6.028 -1.636; O 3.183 2.645 0.128; H 2.903 2.880 -0.787; H 2.585 3.197 0.672; O -2.220 3.251 -1.326; H -2.706 3.196 -0.467; H -2.564 2.501 -1.868; O 2.166 -3.468 2.808; H 2.808 -4.160 3.025; H 1.718 -3.757 1.970"}], "run_times": ["a search by a learned potential (OrbMol-v2, with a cheap continuum), with single points by B3LYP-D4 in C-PCM water in PySCF, 3 runs (3 to 15 atoms): 18 to 197 s each on 8 vCPUs (AMD EPYC).", "relaxation of the likeliest forms by B3LYP-D4 in C-PCM water, in PySCF, 2 runs (15 to 23 atoms): 237 to 686 s each on 8 vCPUs (AMD EPYC, Intel Xeon).", "a search by a learned potential (OrbMol-v2, with a cheap continuum), with single points and forces by B3LYP-D4 in C-PCM water in PySCF, 2 runs (11 to 15 atoms): 153 to 156 s each on 8 vCPUs (AMD EPYC).", "relaxation of the likeliest forms by B3LYP-D4 in C-PCM water, in PySCF, 3 runs (3 to 11 atoms): 17 to 144 s each on 4 vCPUs (AMD EPYC).", "vibrations by B3LYP-D4 in C-PCM water, in PySCF, 5 runs (3 to 12 atoms): 5 to 327 s each on 4 vCPUs (AMD EPYC).", "def2-TZVPD single points in PySCF, in four functionals in SMD water, and in ωB97M-V also in C-PCM and a vacuum, 14 runs (3 to 23 atoms): 11 to 1,377 s each on 4 vCPUs (AMD EPYC, Intel Xeon).", "vibrations by B3LYP-D4 in C-PCM water, in PySCF, 3 runs (15 to 23 atoms): 179 to 644 s each on 16 vCPUs (AMD EPYC, Intel Xeon).", "a search of outer waters by a learned potential (OrbMol-v2, with a cheap continuum), 11 runs (47 to 59 atoms): 541 to 1,184 s each on 32 vCPUs (AMD EPYC, Intel Xeon).", "relaxation with outer waters by B3LYP-D4 in C-PCM water, in PySCF, 11 runs (47 to 59 atoms): 398 to 1,383 s each on 16 vCPUs (AMD EPYC, Intel Xeon).", "vibrations with outer waters by B3LYP-D4 in C-PCM water, in PySCF, 12 runs (47 to 56 atoms): 1,308 to 2,318 s each on 32 vCPUs (AMD EPYC, Intel Xeon).", "def2-TZVPD single points in PySCF, in three functionals in SMD water, 9 runs (47 to 51 atoms): 655 to 1,234 s each on 16 vCPUs (AMD EPYC, Intel Xeon).", "a search by a learned potential (OrbMol-v2, with a cheap continuum), with single points and forces by B3LYP-D4 in C-PCM water in PySCF (23 atoms): 522 s on 16 vCPUs (AMD EPYC).", "def2-TZVPD single points in PySCF, in three functionals in SMD water, 2 runs (56 to 59 atoms): 748 to 1,106 s each on 32 vCPUs (AMD EPYC)."]}